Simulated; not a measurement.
{"formula": "Sr2PtSi3", "space_group": "P6/mmm", "property": "electric field gradients and quadrupole couplings", "method": {"name": "r²SCAN", "program": "dft", "known_error": "These runs use's own PAW data, which differ from the ground state's."}, "notes": ["The gradients are for atoms at rest. Vzz is the tensor's principal value of largest size. A coupling is the size of eQVzz/h, for the isotope's tabulated quadrupole moment Q (Stone, IAEA, INDC(NDS)-0833, 2021). A site's number counts its element's sites in the structure's order.", "Spin–orbit coupling is left out, which can move the gradients at and beside Pt. In our tests it moved some heavy elements' by next to nothing, and Bi's in Bi₂Se₃ by over half.", "We haven't compared a gradient at Pt with measurement, so the known error doesn't cover it."], "caution": "Some of these results are doubtful; see the notes after them.", "values": {"sites": {"Sr1": {"Vzz_1e21_V_per_m2": -0.87, "asymmetry": 0.0, "isotope": "87Sr", "quadrupole_coupling_size_MHz": 6.4, "highest_NQR_line_MHz": 1.07}, "Sr2": {"Vzz_1e21_V_per_m2": 3.98, "asymmetry": 0.95, "isotope": "87Sr", "quadrupole_coupling_size_MHz": 29.4, "highest_NQR_line_MHz": 4.52}, "Pt": {"Vzz_1e21_V_per_m2": 42.8, "asymmetry": 0.0, "Vzz_axis": "along c"}, "Si": {"Vzz_1e21_V_per_m2": -2.08, "asymmetry": 0.15}}}, "structure": {"cell": {"a": 8.281, "c": 4.651}, "sites": [["Sr", "1a", 0, 0, 0], ["Sr", "3f", 0.5, 0, 0], ["Pt", "2d", "1/3", "2/3", 0.5], ["Si", "6m", 0.1672, 0.3344, 0.5]], "relaxed_in": "r²SCAN", "starting_structure": "a calculated one, made by putting other elements into a structure from the Materials Project or the Crystallography Open Database and relaxing it with the learned potential PET-OMat"}, "ground_state": {"method": "r²SCAN", "program": "dft", "energy_above_hull_meV_per_atom": 0, "magnetic_order": "none"}, "notes_on_the_results": {"notes": ["By Löwdin's projections in the DFT code, Pt's d orbitals hold 9.06 electrons, and dxy + dx²−y² − (dxz + dyz)/2 − dz² is −0.13, with z along the axis of Vzz. These counts move charge from anions to cations, so they compare only between sites with like neighbours, and to about 0.03 electron. A positive imbalance makes Vzz more positive, but uneven p orbitals, which aren't counted, often outweigh it.", "The gradient at Pt is what is left of large parts that cancel.", "At Sr1, Sr2 and Si, a coarser mesh of k-points may change the gradient by up to a quarter, or by 0.04 × 10²¹ V/m² where it is small.", "Where the asymmetry is near 1, Vzz's sign and axis say little."]}, "run_times": {"this_property": ["r²SCAN single point with electric field gradients (12 atoms, 896 k-points): 29 s on 4 vCPUs (Intel Xeon).", "r²SCAN single point with electric field gradients on a coarser k-mesh as a check (12 atoms, 396 k-points): 23 s on 4 vCPUs (Intel Xeon).", "r²SCAN single point (12 atoms, 396 k-points): 19 s on 4 vCPUs (AMD EPYC).", "Together these used 4.7 vCPU-minutes."]}}